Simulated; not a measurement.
{"property": "capture of carriers at a defect's level", "host": "silicon", "formula": "Si", "space_group": "Fd-3m", "defect": "Ga on a site of Si next to S on a site of Si", "symbol": "Ga_Si–S_Si", "level": "(+1/0)", "series": ["Capture at the levels of Ga_Si–S_Si in silicon", "Capture at the (+1/0) level of Ga_Si in silicon, alone and with a neighbouring defect", "Capture at the (+1/0) level of S_Si in silicon, alone and with a neighbouring defect"], "method": "Every value is calculated by DFT, and not measured, in our plane-wave PAW DFT code. Each is under its method's name: the screened hybrid HSE06; DD-r²SCAN, which is r²SCAN with a share of 1/ε∞ = 0.089 of unscreened exact exchange; the middle-range hybrid HISS; or plain r²SCAN, whose gap is too narrow. The cell has 216 sites, on r²SCAN's lattice, with a shifted 2×2×2 k-mesh and smooth cutoffs centred on 300 eV (HSE06 and HISS) and 360 eV (DD-r²SCAN and r²SCAN). Each charge's start came from a search of many sites, shapes and spins in r²SCAN and HSE06, on an earlier build. HSE06 relaxed those starts. To find two states that a downhill path joins, one charge's structure is then given the other charge and relaxed. Each method relaxed both states at those spins, and followed each along the line through the minima, with closed shells kept unpolarised. Lower electronic states were searched for at both minima's structures, and not at the other points. The points take a looser SCF tolerance than the default, which moved a test's energy by under 0.2 meV. Where the carrier leaves its orbital on the defect, the difference of the two curves is extended as a straight line. Levels have Kumagai and Oba's correction (Phys. Rev. B 89, 195205), and count from that method's own band edges. Cross-sections follow Alkauskas, Yan and Van de Walle (Phys. Rev. B 90, 075202), on each method's anharmonic curves. All take HSE06's electron–phonon coupling with the bands within 26 meV of the edge, uncorrected for the cell's charge, and a point charge's Sommerfeld factor at HSE06's harmonic mean mass. That analysis is by our own code. There is no spin–orbit coupling, dispersion term, vibrational entropy or narrowing of the gap by vibrations.", "lab_check": {"result": "This kind missed most of the marks that were set before it was compared with measurements. Only its levels passed. The figures are HSE06's, mostly for Si, Ge and GaN, and no gate oxide or silicon nitride was checked.", "levels": "Passed in HSE06 and DD-r²SCAN, and missed in the other two. 55 of 57 were found, and missed by 0.13 eV on average (10% of the gap), and by up to 0.67. DD-r²SCAN's missed by 0.13, HISS's by 0.18 and r²SCAN's by 0.28. Differences within a host missed by 0.14 eV, which is 90% of their mean size, though those over 0.2 eV had the right sign in 93% of pairs. The only three in oxides (Ga₂O₃ and ZnO) were all about 0.4 eV too shallow (34 to 71% of their depth). HSE06's gaps of GaN and AlN are 8% too narrow, and the other hybrids' 5 to 16% too wide. Oxides' gaps may be further off.", "relaxation_energies": "Missed. 20 were too large by 0.17 eV on average (53% of the measured mean), as an offset and not a factor, and the other hybrids' were larger still. In GaN about 0.07 eV of that comes from how the measured ones are defined. Changes within a host were good to 28%, and those over 0.1 eV had the right sign in 96% of pairs. Ten phonon energies were 37% too low, largely as they leave out the ions beyond the cell.", "light": "Missed. All 16 energies were too low, by 0.45 eV on average (17%; DD-r²SCAN's missed by 12% and HISS's by 11%) and by up to 1.3 in ZnO, though changes over 0.2 eV within a host all had the right sign. Ten widths in GaN were within 11% on average, but their order was unreliable.", "cross_sections": "Missed badly. 30 of 44 got a value. The 16 that release under three times their relaxation energy were off by a median factor of 10, and by up to 10⁵. The other 14 were off by a median factor of about 6,000, and by up to 10¹⁰ or more, nearly all too low, as were all 7 at attractive centres.", "barriers": "Missed. The cross-sections' own had a value for only 11, which missed by 0.02 eV on average, or as much as their size. Of the 16 classical barriers on the curves, 8 were under 0.1 eV, and the rest were 0.12 to 2.3 eV. So a high barrier or a small cross-section here doesn't show that the real capture is slow."}, "known_error": "A random sample, of 69 levels of 25 defects, was repeated in HSE06 in a cell about twice as large, at one k-point. In gaps over 2 eV the levels moved by 0.3% of the gap on average, the relaxation energies by 1.5% of their mean and the barriers by 5% of theirs. In narrower gaps those were 1.3%, 7% and 27%, the last mostly in a few cases. Cross-sections typically moved under twofold, but at worst by over 10⁵ (in Ge). By the later, fuller set of those repeats, about one in nine distances between the minima, and one in seven Huang–Rhys factors, moved by 10% or more. Searching 26 crossings in all coordinates changed their barriers by about 20% of their mean, and lowered 5 by over 0.1 eV. In a small cell, VASP's HSE06 repeated 172 sums of the two relaxation energies to 0.3% of their mean in the wider gaps, and to 0.5% in the narrower. In one more it ended in another electronic state, and was 55% higher. A barrier that rests on an extended curve is rough. Searching 61 defects again, with three times the random moves, found a lower state at 7 of their 183 stable charges (4%).", "definitions": "Q is the mass-weighted distance along the straight line from the higher charge's minimum (x = 0) to the lower's (x = 1). A charge's relaxation energy is its energy at the other's structure above its own minimum. Its phonon energy is from the cell's curvature along Q about that minimum, and its Huang–Rhys factor counts the phonons in its relaxation. A barrier on the curves is the least classical energy at which the two states meet, with the carrier at its band's edge. Tunnelling or a crossing off the line can make a real activation energy far lower, and a repulsive centre's field adds to it. Marcus's is (released − λ)²/4λ, for the mean relaxation energy λ, where the two are within twofold. A capture is inverted if it releases more than the final charge's relaxation energy. Light's energies are vertical ones, between the level and that band's edge. They're given where they lie in the gap and both charges keep the carrier on the defect, and don't show that it glows. A width is at half height, for a Gaussian. It takes one vibration along the line for all those in the cell, and so is narrower than they would give wherever soft and stiff ones both take part. A cross-section is for direct capture by many phonons alone, into one final structure, and is the coefficient over √(3kT/m), with the density-of-states mass. It leaves out capture through excited or hydrogen-like states, other vibrations, Auger capture and light, so a real one can be far larger. The carrier is taken to be in its band, though many oxides trap holes by themselves. A host's atom between the sites, with an empty site beside it, has sometimes just swung aside by about 1 Å, with its bonds whole. A small v is a vacancy.", "band_gap_eV": {"HSE06": 1.14, "DD-r²SCAN": 1.15, "HISS": 1.42, "r²SCAN": 0.77}, "level_above_valence_band_eV": {"HSE06": 0.97, "DD-r²SCAN": 0.9, "HISS": 1.26, "r²SCAN": 0.63}, "distance_between_the_minima_u½Å": {"HSE06": 0.88, "DD-r²SCAN": 0.94, "HISS": 0.87, "r²SCAN": 0.79}, "longest_move_of_an_atom_Å": {"HSE06": 0.07, "DD-r²SCAN": 0.07, "HISS": 0.07, "r²SCAN": 0.06}, "states": [{"charge": 1, "net_spin_μB": 0, "structure_in_HSE06": "One S lies on a 4-fold site of Si, with 3 Si at 2.36 Å and 1 Ga at 2.65 Å. One Ga lies on a 4-fold site of Si, with 3 Si at 2.38 Å and 1 S at 2.65 Å. Those two atoms are 2.65 Å apart.", "relaxation_energy_eV": {"HSE06": 0.04, "DD-r²SCAN": 0.05, "HISS": 0.04, "r²SCAN": 0.04}, "phonon_energy_meV": {"HSE06": 21, "DD-r²SCAN": 21, "HISS": 22, "r²SCAN": 22}, "Huang_Rhys_factor": {"HSE06": 2.0, "DD-r²SCAN": 2.2, "HISS": 2.0, "r²SCAN": 1.6}}, {"charge": 0, "net_spin_μB": 1, "structure_in_HSE06": "One S lies on a 4-fold site of Si, with 3 Si at 2.39 Å and 1 Ga at 2.59 Å. One Ga lies on a 4-fold site of Si, with 3 Si at 2.38 Å and 1 S at 2.59 Å. Those two atoms are 2.59 Å apart.", "relaxation_energy_eV": {"HSE06": 0.04, "DD-r²SCAN": 0.04, "HISS": 0.04, "r²SCAN": 0.03}, "phonon_energy_meV": {"HSE06": 20, "DD-r²SCAN": 20, "HISS": 21, "r²SCAN": 21}, "Huang_Rhys_factor": {"HSE06": 1.8, "DD-r²SCAN": 2.1, "HISS": 1.8, "r²SCAN": 1.5}}], "electron_capture": {"reaction": "Ga_Si–S_Si(+1) + e⁻ → Ga_Si–S_Si(0)", "centre": "attractive", "energy_released_eV": {"HSE06": 0.17, "DD-r²SCAN": 0.25, "HISS": 0.16, "r²SCAN": 0.14}, "barrier_rests_on_an_extended_curve_in": "HSE06, DD-r²SCAN, HISS and r²SCAN", "barrier_on_the_curves_eV": {"HSE06": "0.1 to 0.2, by where the extension begins", "DD-r²SCAN": "0.3 to 0.6, by where the extension begins", "HISS": 0.12, "r²SCAN": 0.19}, "Marcus's_barrier_eV": {"HSE06": 0.11, "DD-r²SCAN": 0.24, "HISS": 0.09, "r²SCAN": 0.09}, "emitted_light_eV": {"HSE06": 0.13, "DD-r²SCAN": 0.21, "HISS": 0.12, "r²SCAN": 0.11}, "its_width_at_0_K_eV": {"HSE06": 0.06, "DD-r²SCAN": 0.07, "HISS": 0.06, "r²SCAN": 0.06}, "absorbed_light_that_frees_the_carrier_eV": {"HSE06": 0.21, "DD-r²SCAN": 0.3, "HISS": 0.21, "r²SCAN": 0.18}, "doubts_on_the_cross_section": "An attractive centre often captures much faster through its hydrogen-like states.", "direct_multiphonon_cross_section_at_300_K_cm²": {"HISS": 9e-15, "r²SCAN": 7.8e-15}, "in_HSE06": {"coupling_eV_per_u½Å": 0.036, "coupling_taken_at": "Ga_Si–S_Si(+1)", "Sommerfeld_factor_at_300_K": 7.4}}, "hole_capture": {"reaction": "Ga_Si–S_Si(0) + h⁺ → Ga_Si–S_Si(+1)", "centre": "neutral", "energy_released_eV": {"HSE06": 0.97, "DD-r²SCAN": 0.9, "HISS": 1.26, "r²SCAN": 0.63}, "barrier_on_the_curves_eV": {"HSE06": "over 2.5", "DD-r²SCAN": "over 2.5", "HISS": "over 2.5", "r²SCAN": 2.15}, "Marcus's_barrier_eV": {"HSE06": "over 2.5", "DD-r²SCAN": "over 2.5", "HISS": "over 2.5", "r²SCAN": "over 2.5"}, "emitted_light_eV": {"HSE06": 0.93, "DD-r²SCAN": 0.85, "HISS": 1.21, "r²SCAN": 0.59}, "its_width_at_0_K_eV": {"HSE06": 0.07, "DD-r²SCAN": 0.08, "HISS": 0.08, "r²SCAN": 0.07}, "absorbed_light_that_frees_the_carrier_eV": {"HSE06": 1.01, "DD-r²SCAN": 0.94, "HISS": 1.29, "r²SCAN": 0.66}, "doubts_on_the_cross_section": "In HSE06 the capture releases over three times its relaxation energy, where one vibration gives far too little, and other routes usually take over.", "direct_multiphonon_cross_section_at_300_K_cm²": {"HSE06": "under 1e-24", "DD-r²SCAN": "under 1e-24", "HISS": "under 1e-24", "r²SCAN": "under 1e-24"}, "in_HSE06": {"coupling_eV_per_u½Å": 0.0016, "coupling_taken_at": "Ga_Si–S_Si(+1)", "Sommerfeld_factor_at_300_K": 1.0}}, "agreement_between_methods": {"the_level_lies": {"in the gap's upper half": "HSE06, DD-r²SCAN, HISS and r²SCAN"}, "the_lower_barrier_on_the_curves_is": {"the electron's": "HISS and r²SCAN"}, "the_electron's_capture_is": {"inverted": "HSE06, DD-r²SCAN, HISS and r²SCAN"}, "the_hole's_capture_is": {"inverted": "HSE06, DD-r²SCAN, HISS and r²SCAN"}, "range_of_λ_among_the_hybrids_as_percent_of_its_mean": 12}, "atoms_in_HSE06": {"orbital_that_takes_the_carrier": "By Löwdin's projections at x = 0.5 and one k-point, which can make like atoms differ, it has 12% on Si3 (mostly p), 12% on Si1 (mostly p), 10% on Si2 (mostly p) and 9% on S1 (mostly s), and 20% on the half of the atoms that is furthest from the defect.", "bonds_and_near_distances_that_change_most_Å_from_+1_to_0": ["S1–Ga1 2.648 → 2.586", "Si3–S1 2.359 → 2.393", "Si2–S1 2.358 → 2.391", "Si1–S1 2.357 → 2.389", "Si3–Si8 2.372 → 2.350", "Si7–Si2 2.372 → 2.350"], "columns": "atom | place at x = 0, in Å from the defect's middle | move to x = 1, in Å | moments at x = 0 and 1, in μB", "nearest_atoms": ["S1 | -0.77 -0.76 0.76 | -0.01 -0.01 0.00 | 0.00 0.06", "Ga1 | 0.77 0.76 -0.76 | -0.04 -0.04 0.04 | 0.00 0.02", "Si1 | -2.09 -2.09 -0.66 | -0.01 -0.01 -0.04 | 0.00 0.10", "Si2 | 0.66 -2.09 2.09 | 0.04 -0.01 0.01 | 0.00 0.10", "Si3 | -2.09 0.66 2.09 | -0.01 0.04 0.01 | 0.00 0.10", "Si4 | 2.06 -0.76 -2.06 | -0.01 0.00 0.01 | 0.00 0.01", "Si5 | 2.06 2.06 0.76 | -0.01 -0.01 0.00 | 0.00 0.01", "Si6 | -0.76 2.06 -2.06 | 0.00 -0.01 0.01 | 0.00 0.01", "Si7 | 2.02 -3.41 0.66 | 0.01 -0.01 0.01 | 0.00 0.02", "Si8 | -3.41 2.02 0.66 | -0.01 0.01 0.01 | 0.00 0.02"]}, "curves_in_HSE06": {"columns": "x | Q in u½Å | the cell's energy in eV above its own minimum, of Ga_Si–S_Si(+1) | of Ga_Si–S_Si(0). Brackets mark a point that the curve leaves out, as one charge's electrons are changing their state there or before it, and a dash one that wasn't obtained.", "points": ["-7.63 | -6.71 | 2.610 | –", "-5.66 | -4.98 | 1.409 | (1.627)", "-3.75 | -3.30 | 0.606 | (0.808)", "-1.82 | -1.60 | 0.141 | 0.286", "0.00 | 0.00 | 0.000 | 0.037", "0.25 | 0.22 | 0.003 | 0.021", "0.50 | 0.44 | 0.010 | 0.009", "0.75 | 0.66 | 0.024 | 0.002", "1.00 | 0.88 | 0.042 | 0.000", "2.93 | 2.58 | 0.362 | 0.146", "4.88 | 4.29 | 1.016 | 0.618", "6.75 | 5.93 | 1.988 | 1.422", "8.60 | 7.57 | 3.350 | 2.630"]}, "host_crystal": {"primitive_cell_Å": ["0.0000 2.7221 -2.7221", "-2.7221 -2.7221 0.0000", "0.0000 2.7221 2.7221"], "supercell_matrix": [[-3, -6, -3], [-3, 0, 3], [-3, 0, -3]], "nearest_image_Å": 16.3, "means_over_directions_in_HSE06": {"optical_permittivity": 11.22, "static_permittivity": 11.2}, "masses_of_one_band_and_valley_in_HSE06": {"electron": {"density_of_states": 0.32, "harmonic_mean": 0.26}, "hole": {"density_of_states": 0.57, "harmonic_mean": 0.22}}}, "run_times": ["HSE06 relaxation and search for lower electronic states in our DFT code (216 atoms): 544 s on 32 vCPUs (AMD EPYC 9755).", "HSE06 relaxation and search for lower electronic states in our DFT code, 2 runs (216 atoms): 29 to 39 s each on one H100.", "HSE06 in our DFT code: both charges' relaxations, the points of both curves, and the searches for lower electronic states (216 atoms): 267 s on one H100.", "HSE06 relaxation of the perfect supercell, and band edges in the primitive cell, in our DFT code (216 atoms): 23 s on one H200.", "HSE06 electron–phonon couplings with the band edges in our DFT code (216 atoms): 230 s on one H100.", "DD-r²SCAN in our DFT code: both charges' relaxations, the points of both curves, and the searches for lower electronic states (216 atoms): 450 s on one H100.", "DD-r²SCAN relaxation of the perfect supercell, and band edges in the primitive cell, in our DFT code (216 atoms): 19 s on one H200.", "HISS in our DFT code: both charges' relaxations, the points of both curves, and the searches for lower electronic states (216 atoms): 293 s on one H100.", "HISS relaxation of the perfect supercell, and band edges in the primitive cell, in our DFT code (216 atoms): 29 s on one H100.", "r²SCAN in our DFT code: both charges' relaxations, the points of both curves, and the searches for lower electronic states (216 atoms): 2,552 s on 32 vCPUs (AMD EPYC 9755).", "r²SCAN relaxation of the perfect supercell, and band edges in the primitive cell, in our DFT code (216 atoms): 34 s on 32 vCPUs (AMD EPYC)."]}